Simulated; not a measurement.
{"series": "dissociative adsorption, as the site changes (reaction: H₂S(g) → SH* + H*; crystal: Si; face: (001)-2×1; cover of the other sites: H)", "what_changes": "the site", "about": "These values are gathered from the members' own records, and the series may have further members that aren't given here. A pair of members is compared in the methods that have both. The methods disagree on it if two put it in opposite orders, each by more than any stated margin, and it's otherwise too close to tell if one is within that margin. Signs are counted likewise. A percentage is null where the mean size is within the margin. Agreement between methods doesn't show that they're right.", "quantities": [{"quantity": "the largest rise on the whole way from the reactants to the products, any desorption included, in eV", "methods_and_checks": [{"for": ["at neighbouring atoms of two dimers in one row (bare Si and bare Si)"], "about": "Plane-wave PAW DFT on slabs in the DFT code, with no zero-point terms. A learned potential proposed the structures, r²SCAN+rVV10 converged them, and any other method is a single point on those. This sort of step missed our check against measurements. Against 3 measured activation energies of hydrides' and HCl's sticking on Si(001) and Ge(001), with zero-point terms added and the lowest of our mechanisms for each, r²SCAN+rVV10 was off by 0.33 eV on average (98% of their mean size), and too low in each. On the same structures the error was 0.26 eV (77%) in HSE06-D3(BJ), 0.21 eV (62%) in rev-vdW-DF2, 0.19 eV (57%) in RPBE. An apparent activation energy of sticking is only a rough measure of the saddle's energy from the gas. RPBE has no dispersion term, so can put a state that dispersion binds, as it does a large adsorbed molecule, far too high. The methods' agreement is therefore also counted without it."}, {"for": ["at the two atoms of one dimer (bare Si and bare Si)"], "about": "Plane-wave PAW DFT on slabs in the DFT code, with no zero-point terms. A learned potential proposed the structures, r²SCAN+rVV10 converged them, and any other method is a single point on those. This sort of step missed our check against measurements. Against 3 measured activation energies of hydrides' and HCl's sticking on Si(001) and Ge(001), with zero-point terms added and the lowest of our mechanisms for each, r²SCAN+rVV10 was off by 0.33 eV on average (98% of their mean size), and too low in each. On the same structures the error was 0.26 eV (77%) in HSE06-D3(BJ), 0.21 eV (62%) in rev-vdW-DF2, 0.19 eV (57%) in RPBE. An apparent activation energy of sticking is only a rough measure of the saddle's energy from the gas. RPBE has no dispersion term, so can put a state that dispersion binds, as it does a large adsorbed molecule, far too high. The methods' agreement is therefore also counted without it. A value “on a cluster” is a hybrid's on the slab, corrected to the named method on a cluster that is cut from it, and so isn't independent of that hybrid's."}], "members": [{"member": "at neighbouring atoms of two dimers in one row (bare Si and bare Si)", "note": "No saddle was found.", "r²SCAN+rVV10": 0.0}, {"member": "at the two atoms of one dimer (bare Si and bare Si)", "r²SCAN+rVV10": 0.06, "CCSD(T) on a cluster": 0.16, "HSE06-D3(BJ)": 0.08, "rev-vdW-DF2": 0.06, "RPBE": 0.06, "ωB97M-V on a cluster": 0.19}]}, {"quantity": "the adsorption energy, in eV", "methods_and_checks": [{"for": ["at neighbouring atoms of two dimers in one row (bare Si and bare Si)"], "about": "Plane-wave PAW DFT on slabs in the DFT code, with no zero-point terms. A learned potential proposed the structures, r²SCAN+rVV10 converged them, and any other method is a single point on those. This sort of step missed our check against measurements. Against 3 measured activation energies of hydrides' and HCl's sticking on Si(001) and Ge(001), with zero-point terms added and the lowest of our mechanisms for each, r²SCAN+rVV10 was off by 0.33 eV on average (98% of their mean size), and too low in each. On the same structures the error was 0.26 eV (77%) in HSE06-D3(BJ), 0.21 eV (62%) in rev-vdW-DF2, 0.19 eV (57%) in RPBE. An apparent activation energy of sticking is only a rough measure of the saddle's energy from the gas. RPBE has no dispersion term, so can put a state that dispersion binds, as it does a large adsorbed molecule, far too high. The methods' agreement is therefore also counted without it."}, {"for": ["at the two atoms of one dimer (bare Si and bare Si)"], "about": "Plane-wave PAW DFT on slabs in the DFT code, with no zero-point terms. A learned potential proposed the structures, r²SCAN+rVV10 converged them, and any other method is a single point on those. This sort of step missed our check against measurements. Against 3 measured activation energies of hydrides' and HCl's sticking on Si(001) and Ge(001), with zero-point terms added and the lowest of our mechanisms for each, r²SCAN+rVV10 was off by 0.33 eV on average (98% of their mean size), and too low in each. On the same structures the error was 0.26 eV (77%) in HSE06-D3(BJ), 0.21 eV (62%) in rev-vdW-DF2, 0.19 eV (57%) in RPBE. An apparent activation energy of sticking is only a rough measure of the saddle's energy from the gas. RPBE has no dispersion term, so can put a state that dispersion binds, as it does a large adsorbed molecule, far too high. The methods' agreement is therefore also counted without it. A value “on a cluster” is a hybrid's on the slab, corrected to the named method on a cluster that is cut from it, and so isn't independent of that hybrid's."}], "members": [{"member": "at neighbouring atoms of two dimers in one row (bare Si and bare Si)", "r²SCAN+rVV10": -0.2, "HSE06-D3(BJ)": -0.27, "rev-vdW-DF2": -0.24, "RPBE": 0.04}, {"member": "at the two atoms of one dimer (bare Si and bare Si)", "r²SCAN+rVV10": -0.73, "CCSD(T) on a cluster": -0.65, "HSE06-D3(BJ)": -0.82, "rev-vdW-DF2": -0.68, "RPBE": -0.3, "ωB97M-V on a cluster": -0.77}], "agreement": {"margin": 0.03, "all methods but RPBE and CCSD(T) on a cluster and ωB97M-V on a cluster": {"on_each_member's_sign": {"agree": 2, "disagree": 0}, "on_each_pair's_order": {"agree": 1, "disagree": 0}}, "all methods": {"on_each_member's_sign": {"agree": 1, "disagree": 1}, "on_each_pair's_order": {"agree": 1, "disagree": 0}}, "HSE06-D3(BJ) against r²SCAN+rVV10": {"on_each_member's_sign": {"agree": 2, "disagree": 0}, "on_each_pair's_order": {"agree": 1, "disagree": 0}, "mean_difference": -0.08, "mean_absolute_difference_as_percent_of_the_mean_size": 17.2, "mean_absolute_difference_in_changes_between_members_as_percent_of_their_mean_size": 3.8}, "rev-vdW-DF2 against r²SCAN+rVV10": {"on_each_member's_sign": {"agree": 2, "disagree": 0}, "on_each_pair's_order": {"agree": 1, "disagree": 0}, "mean_difference": 0.005, "mean_absolute_difference_as_percent_of_the_mean_size": 9.7, "mean_absolute_difference_in_changes_between_members_as_percent_of_their_mean_size": 17.0}, "RPBE against r²SCAN+rVV10": {"on_each_member's_sign": {"agree": 1, "disagree": 1}, "on_each_pair's_order": {"agree": 1, "disagree": 0}, "mean_difference": 0.335, "mean_absolute_difference_as_percent_of_the_mean_size": 72.0, "mean_absolute_difference_in_changes_between_members_as_percent_of_their_mean_size": 35.8}}}, {"quantity": "the reaction energy, in eV", "methods_and_checks": [{"for": ["at neighbouring atoms of two dimers in one row (bare Si and bare Si)"], "about": "Plane-wave PAW DFT on slabs in the DFT code, with no zero-point terms. A learned potential proposed the structures, r²SCAN+rVV10 converged them, and any other method is a single point on those. This sort of step missed our check against measurements. Against 3 measured activation energies of hydrides' and HCl's sticking on Si(001) and Ge(001), with zero-point terms added and the lowest of our mechanisms for each, r²SCAN+rVV10 was off by 0.33 eV on average (98% of their mean size), and too low in each. On the same structures the error was 0.26 eV (77%) in HSE06-D3(BJ), 0.21 eV (62%) in rev-vdW-DF2, 0.19 eV (57%) in RPBE. An apparent activation energy of sticking is only a rough measure of the saddle's energy from the gas. RPBE has no dispersion term, so can put a state that dispersion binds, as it does a large adsorbed molecule, far too high. The methods' agreement is therefore also counted without it."}, {"for": ["at the two atoms of one dimer (bare Si and bare Si)"], "about": "Plane-wave PAW DFT on slabs in the DFT code, with no zero-point terms. A learned potential proposed the structures, r²SCAN+rVV10 converged them, and any other method is a single point on those. This sort of step missed our check against measurements. Against 3 measured activation energies of hydrides' and HCl's sticking on Si(001) and Ge(001), with zero-point terms added and the lowest of our mechanisms for each, r²SCAN+rVV10 was off by 0.33 eV on average (98% of their mean size), and too low in each. On the same structures the error was 0.26 eV (77%) in HSE06-D3(BJ), 0.21 eV (62%) in rev-vdW-DF2, 0.19 eV (57%) in RPBE. An apparent activation energy of sticking is only a rough measure of the saddle's energy from the gas. RPBE has no dispersion term, so can put a state that dispersion binds, as it does a large adsorbed molecule, far too high. The methods' agreement is therefore also counted without it. A value “on a cluster” is a hybrid's on the slab, corrected to the named method on a cluster that is cut from it, and so isn't independent of that hybrid's."}], "members": [{"member": "at neighbouring atoms of two dimers in one row (bare Si and bare Si)", "r²SCAN+rVV10": -2.85, "HSE06-D3(BJ)": -2.89, "rev-vdW-DF2": -2.8, "RPBE": -2.42}, {"member": "at the two atoms of one dimer (bare Si and bare Si)", "r²SCAN+rVV10": -2.76, "CCSD(T) on a cluster": -2.71, "HSE06-D3(BJ)": -2.76, "rev-vdW-DF2": -2.53, "RPBE": -2.18, "ωB97M-V on a cluster": -2.8}], "agreement": {"margin": 0.03, "all methods but RPBE and CCSD(T) on a cluster and ωB97M-V on a cluster": {"on_each_member's_sign": {"agree": 2, "disagree": 0}, "on_each_pair's_order": {"agree": 1, "disagree": 0}}, "all methods": {"on_each_member's_sign": {"agree": 2, "disagree": 0}, "on_each_pair's_order": {"agree": 1, "disagree": 0}}, "HSE06-D3(BJ) against r²SCAN+rVV10": {"on_each_member's_sign": {"agree": 2, "disagree": 0}, "on_each_pair's_order": {"agree": 1, "disagree": 0}, "mean_difference": -0.02, "mean_absolute_difference_as_percent_of_the_mean_size": 0.7, "mean_absolute_difference_in_changes_between_members_as_percent_of_their_mean_size": 44.4}, "rev-vdW-DF2 against r²SCAN+rVV10": {"on_each_member's_sign": {"agree": 2, "disagree": 0}, "on_each_pair's_order": {"agree": 1, "disagree": 0}, "mean_difference": 0.14, "mean_absolute_difference_as_percent_of_the_mean_size": 5.0, "mean_absolute_difference_in_changes_between_members_as_percent_of_their_mean_size": 200.0}, "RPBE against r²SCAN+rVV10": {"on_each_member's_sign": {"agree": 2, "disagree": 0}, "on_each_pair's_order": {"agree": 1, "disagree": 0}, "mean_difference": 0.505, "mean_absolute_difference_as_percent_of_the_mean_size": 18.0, "mean_absolute_difference_in_changes_between_members_as_percent_of_their_mean_size": 166.7}}}]}